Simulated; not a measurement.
{"formula": "Sr2YbCu2O4Cl2", "space_group": "I4/mmm", "property": "orbital make-up of the electronic states", "method": {"name": "r²SCAN+U (U = 3 eV on Cu), with Löwdin's projections of the states", "program": "our DFT code", "known_error": "In our tests on eleven compounds of Cr to Ni, VASP's U, which acts on other orbitals than our DFT code's, gave the d states 1 to 9 points more of the valence edge, in one made the lowest empty state another band's, and moved the d states' centre up by up to 0.4 eV and the anion's p down by up to 0.6 in the five where those were compared, while another choice of orbitals often changes a share by 10 to 60% of itself."}, "notes": ["Our DFT code projects the states on free atoms' orbitals, made orthogonal by Löwdin's method, and our own script averages over energy, so counts and shares are approximate.", "A shell's centre is the mean energy of the middle 80% of its filled states, over all its element's atoms, and its marks are the means around their 10% and 90% points. Its count includes its share of the bonds, so a formally empty shell has one too.", "What a shell has below the lowest energy that is counted, as in the 2s bands of N, O and F, is left out, so its count can be short.", "Energies are from the Fermi level, and states are counted down to −12 eV. A shell may have gaps between its marks, so its centre is a mean and needn't be a level. Weight in a distant band can pull a mark far out, and the centre too.", "The U lowers the filled states of the shell that it acts on and raises the empty ones, so these figures depend on its size.", "Densities of states are of both spins, and are converged to about 5%, except beside narrow peaks and in dips. Those at the Fermi level are averaged over about 0.1 eV, so beside a steep edge they take in its tail.", "The rest of the states lies in shells that aren't named, such as most elements' outer s, or in no orbital, as between the atoms. Most metals' empty p shells aren't projected on, so their neighbours' counts and shares take in part of that weight.", "The empty d shell of Sr is projected on for the shares, and not for the counts.", "The d shells of Sr and Yb are wide enough to take in part of the neighbours' states, so their weight in the filled states and at the Fermi level can be too high.", "These states are calculated without spin–orbit coupling, which would split Yb 4f.", "The remaining notes are on the crystal's structure and ground state.", "r²SCAN binds trivalent Yb too weakly, by about 0.6 eV for each Yb atom beyond its usual error, and divalent YbCl₂ by 0.4, in our tests against measurement. It also puts Yb's filled 4f levels too high, which narrows the gap of a compound of divalent Yb or closes it.", "r²SCAN+U can choose the wrong magnetic order, or give one to a crystal that really has none."], "caution": "The crystal's structure or ground state is in some doubt; see the notes after the results.", "structure": {"cell": {"a": 3.944, "c": 21.885}, "sites": [["Sr", "4e", 0, 0, 0.1471], ["Yb", "2a", 0, 0, 0], ["Cu", "4e", 0, 0, 0.4349], ["O", "8g", 0, 0.5, 0.0674], ["Cl", "4e", 0, 0, 0.2988]], "relaxed_in": "r²SCAN+U (U = 3 eV on Cu)", "starting_structure": "a calculated one from the Open Quantum Materials Database"}, "values": {"filled_shells": {"Yb 5d": {"electrons_per_atom": 1.1, "centre_eV": -4.68, "lower_mark_eV": -6.6, "upper_mark_eV": -2.6}, "Yb 4f": {"electrons_per_atom": 13.4, "centre_eV": -1.53, "lower_mark_eV": -2.2, "upper_mark_eV": -0.9}, "Cu 3d": {"electrons_per_atom": 9.4, "centre_eV": -3.89, "lower_mark_eV": -5.9, "upper_mark_eV": -2.0}, "O 2p": {"electrons_per_atom": 5.1, "centre_eV": -4.07, "lower_mark_eV": -6.3, "upper_mark_eV": -2.0}, "Cl 3p": {"electrons_per_atom": 5.7, "centre_eV": -4.9, "lower_mark_eV": -5.9, "upper_mark_eV": -3.9}}, "states_at_the_fermi_level_per_eV_per_atom": 0.52, "mean_states_per_eV_per_atom_in_ranges_from_the_fermi_level": {"−1.5 to 0 eV": 0.34, "−0.3 to 0 eV": 0.18, "0 to 0.3 eV": 0.25, "0 to 1.5 eV": 0.12}, "shares_at_the_fermi_level_percent": {"Yb 4f": 83, "O 2p": 8, "Cu 3d": 7, "the rest": 2}, "states_at_the_fermi_level_per_eV_per_atom_of_its_element": {"Sr 4d": 0.012, "Yb 5d": 0.004, "Yb 4f": 4.72, "Cu 3d": 0.2, "O 2p": 0.11, "Cl 3p": 0.001}}, "ground_state": {"method": "r²SCAN+U", "program": "our DFT code", "energy_above_hull_meV_per_atom": 75, "magnetic_order": "antiferromagnetic"}, "notes_on_the_results": {"notes": ["Within 1.5 eV of the Fermi level the density of states, per eV and atom and averaged over about 0.1 eV, is highest (1.51) at the lower end of that range. Within 1.5 eV of the Fermi level it is lowest (0.059) at +0.35 eV.", "The remaining notes are on the crystal's structure and ground state.", "The electrons with a U may settle in several states, and this is the lowest that a search found in this cell.", "The crystal comes out as a metal with its U, which suits insulators: a U favours moments, and an order of charges or orbitals that would open a gap can be missed."]}, "run_times": {"this_property": ["Our DFT code, r²SCAN+U single point with density of states, 2 runs (22 atoms, 2,601-point k-mesh for the density of states, spin-polarised): 16 min (1,372 k-points) and 25 min (405 k-points) on 32 vCPUs (Intel Xeon).", "Our DFT code, r²SCAN+U single point with density of states (22 atoms, 405 k-points, 2,601-point k-mesh for the density of states, spin-polarised): 14 min on 16 vCPUs (Intel Xeon).", "Our DFT code, r²SCAN+U single point with density of states, with its SCF unconverged (22 atoms, 1,372 k-points, 2,601-point k-mesh for the density of states, spin-polarised): 25 min on 32 vCPUs (Intel Xeon).", "Our DFT code, r²SCAN+U single point with density of states, out of memory (22 atoms, 1,372 k-points, 2,601-point k-mesh for the density of states, spin-polarised): 10 s on 32 vCPUs (Intel Xeon).", "Together these used 39 vCPU-hours.", "Of these, the runs added for the analysis of the shells (methods run: r²SCAN+U) used 35 vCPU-hours.", "Of these, the runs added for the analysis of the Fermi level (methods run: r²SCAN+U) used 3.8 vCPU-hours.", "A calculation may also rest on runs that weren't added for it."]}}